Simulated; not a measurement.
{"defect": "interstitial H", "place": "4.0 Å into the orthorhombic HfO₂ from interface 2, orthorhombic HfO₂(100) over amorphous SiO₂", "stack": "orthorhombic HfO₂(100) on amorphous SiO₂", "series": ["interstitial H in a stack of orthorhombic HfO₂(100) on amorphous SiO₂, by its depth at interface 2, orthorhombic HfO₂(100) over amorphous SiO₂"], "model": "The clean cell has 261 atoms and is 11.3 × 11.3 Å in the plane. It repeats 13 Å of orthorhombic HfO₂ and 13 Å of amorphous SiO₂, with no vacuum. The periodic stack has 13 Å of orthorhombic HfO₂(100), at its own lattice, and 13 Å of amorphous SiO₂, with two abrupt interfaces and no hydrogen. The crystal's longest axis is normal to the interfaces, so it is polarised along them, and not across them. The glass was melted and quenched between the crystal's faces, with springs to keep the crystal whole, on the learned potential NEP89, and then annealed on the learned potential PET-MAD, while a restraint kept the layers from polarising along the normal. This one was chosen from 8 that r²SCAN relaxed, by their energies, gaps, built-in fields and odd coordinations. r²SCAN aged it by keeping whichever of 210 local disturbances lowered it, and relaxed its atoms and its period. It is one model of many possible local structures.", "method": "Plane-wave PAW DFT in our DFT code, with waves that fade out about a cutoff of 510 eV and end at 561, the one k-point (¼, ¼, ¼) and 0.01 eV of Gaussian smearing. The meta-GGA r²SCAN and the screened hybrid HSE06 each relaxed all the atoms, at a fixed lattice. The learned potential PET-MAD, which knows no charge, relaxed 74 starts near this site and proposed 28 forms. Rough neutral single points, and then the relaxed states' orbitals, suggested which charges could be stable with the Fermi level between about -0.3 and 6.3 eV on HSE06's scale below. No charge past ±4 was tried, nor past ±2 in a cell that differs from the clean one only by an O atom or an added H. r²SCAN relaxed the likeliest forms, and some that were built by rule, with the charge +1, 0, −1 or −2. In each charge that it held, it also relaxed any new form among the lowest two that another learned potential found from those forms and 32 or more distortions. That search had two rounds, whose starts and forms are counted together, repeats included. The second had more and other distortions, and handed up to twice as many forms to r²SCAN. HSE06 relaxed the lowest of them and further starts, with the charge +1, 0, −1 or −2. Each charge's lowest state was then solved again, in every functional, with a free spin and a search for lower electronic states. A charge counts only if it stays at the defect. Its periodic images are removed by this study's own solution of Komsa and Pasquarello's model, with a Gaussian charge and a fitted dipole between layers of calculated permittivity, lined up at the far atoms. As a check, HSE06 relaxed each state again in a cell of twice the area, without that search. A layer's band edges are calculated apart, in the same functional on a k-mesh, and lined up by the potential at its inner atoms. They are the bulk material's, and lack a thin layer's confinement, though a monolayer's are those of the lone sheet. A crystal's have r²SCAN's shift from spin–orbit coupling, which nothing else has, and a glass's lie in the tails of its bands. No energy has vibrations or temperature.", "known_errors": "Against 10 measured levels of dangling bonds at Si and SiC under SiO₂, HSE06 was 0.58 eV off on average (28% of the gap). That failed our check, as it did no better between like cases than predicting no change. On Si its +1/0 levels were on average 0.31 eV too low (28%), and its 0/−1 levels 0.13 eV too high (12%). On SiC those of a C adatom over a second-layer C, which may not be the measured centre, were 2.01 eV too high (62%). Against 46 measured levels of main-group defects in bulk crystals, placed in the middle of such stacks' channels, HSE06 gave a value for 43, and was 0.13 eV off on average (7% of the gap). That missed our marks, but beat predicting no change between like cases. Against 24 measured levels of transition metals placed likewise, HSE06 was 0.18 eV off on average (13% of the gap). That passed our check. Against 9 measured levels in insulators, which are less surely assigned, HSE06 gave a value for 7, and was 0.54 eV off on average (8% of the insulator's calculated gap), mostly too low. That missed our marks, but beat predicting no change between like cases. Against 36 measured valence offsets at insulators, HSE06 was 0.73 eV off on average (36% of their size), mostly too low. That missed our marks, but beat predicting no change between like cases. HSE06's isotropic hyperfine couplings were a median of 22% from 9 measured ones. That missed our marks, but beat predicting no change between like cases. This stack's HSE06 barrier for holes from orthorhombic HfO₂ into amorphous SiO₂, as a mean over its interfaces, is 0.52 eV (52%) under the median of 2 laboratories' measurements. A 4×4 k-mesh moved r²SCAN's formation energies of seven defects by up to 0.03 eV (about 1%) in a stack on Si that is 12 Å wide, and a Si vacancy's by 0.18 eV (about 5%) in one of 11 Å. The search for forms had one round unless the method says two, and it can miss a lower one, above all in a glass. After one round, a harder search put some charge over 0.1 eV lower in r²SCAN in 18 of 70 random defects, by 0.55 eV on average (19% of those formation energies) and up to 1.3. After two, a third round did so in 8 of 50 others, by 0.47 eV on average (23% of those formation energies) and up to 1.0. A state with fewer than two unpaired electrons had our DFT code's light search for lower electronic states, and its standard one lowered none of 180 such states. In 139 defects, VASP's r²SCAN levels on the same structures differed by 0.02 eV on average (0.8% of the first layer's HSE06 gap).", "notes": ["In HSE06's charge 0 the H is no atom or hydride, but still a proton on an anion, and each electron beyond charge +1 lies on the stack's own atoms beside it.", "In charge −2 it lies 6.1 Å into the orthorhombic HfO₂ from interface 1, orthorhombic HfO₂(100) under amorphous SiO₂.", "At a level outside the gap of orthorhombic HfO₂, one of the two charges would in time give its carrier to those bands. It stays at the defect here, since this thin cell's gap is wider or its own atoms hold it."], "conventions": "Edges, levels and orbitals count from each functional's own valence edge of orthorhombic HfO₂, where that layer comes nearest to the defect. A formation energy has the Fermi level there, and exchanges atoms with H₂ molecules. Atoms keep their numbers in the clean stack. The near atoms' places count from the defect's centre, with z across the layers. Each is at its periodic image nearest that, so a bond may cross the cell's edge. An IAO charge is an atom's charge in our DFT code's intrinsic atomic orbitals. A distortion includes any shift of whole layers against each other, which so small a cell can exaggerate.", "band_edges_eV": {"HSE06": {"orthorhombic HfO₂": {"valence": 0.0, "conduction": 6.03}, "amorphous SiO₂": {"valence": -0.4, "conduction": 7.07}}, "HISS": {"orthorhombic HfO₂": {"valence": 0.0, "conduction": 6.91}, "amorphous SiO₂": {"valence": -0.43, "conduction": 8.11}}, "TASK": {"orthorhombic HfO₂": {"valence": 0.0, "conduction": 5.81}, "amorphous SiO₂": {"valence": -0.38, "conduction": 8.12}}, "r²SCAN": {"orthorhombic HfO₂": {"valence": 0.0, "conduction": 4.89}, "amorphous SiO₂": {"valence": -0.33, "conduction": 6.04}}, "G₀W₀ from HSE06, in the bulk crystal, on HSE06's scale, with no like correction to the defect's levels": {"known_error": "G₀W₀'s edges aren't shown to be better than the hybrids'. It has no vertex terms or vibrations, its gap of Si is 1.41 eV, or 26% over the 1.12 measured at room temperature, and a start from r²SCAN made seven crystals' gaps 6 to 15% narrower.", "orthorhombic HfO₂": {"valence": -0.82, "conduction": 6.08}}}, "lowest held charges as the Fermi level rises through the gap of orthorhombic HfO₂": {"HSE06": ["+1", "−1"], "HISS": ["+1", "−1"], "TASK": ["+1", "−1"], "r²SCAN": ["+1", "−1"]}, "charge_transition_levels": [{"charges": "+1/0", "eV": {"HSE06": 5.22, "HISS": 5.95, "TASK": 4.94, "r²SCAN": 4.39}, "against orthorhombic HfO₂": {"in the gap": ["HSE06", "HISS", "TASK", "r²SCAN"]}, "in_HSE06": {"both_charges_can_be_the_lowest": false, "mass_weighted_distortion_angstrom_root_u": 3.8, "note": "The two charges differ in their bonds, so the distortion and any relaxation energy include that rebonding, which may have a barrier.", "from the edges of orthorhombic HfO₂, eV": {"over_valence": 5.22, "under_conduction": 0.81}, "from the edges of amorphous SiO₂, eV": {"over_valence": 5.62, "under_conduction": 1.85}, "at the fixed atoms of charge 0": {"vertical_level_eV": 3.89, "relaxation_energy_eV": 1.33}, "eV in a cell of twice the area": 5.22}}, {"charges": "+1/−1", "eV": {"HSE06": 3.78, "HISS": 4.44, "TASK": 3.3, "r²SCAN": 2.96}, "against orthorhombic HfO₂": {"in the gap": ["HSE06", "HISS", "TASK", "r²SCAN"]}, "in_HSE06": {"both_charges_can_be_the_lowest": true, "mass_weighted_distortion_angstrom_root_u": 8.5, "note": "The two charges differ in their bonds, so the distortion and any relaxation energy include that rebonding, which may have a barrier.", "from the edges of orthorhombic HfO₂, eV": {"over_valence": 3.78, "under_conduction": 2.25}, "from the edges of amorphous SiO₂, eV": {"over_valence": 4.19, "under_conduction": 3.29}, "eV in a cell of twice the area": 3.77}}, {"charges": "0/−1", "eV": {"HSE06": 2.35, "HISS": 2.92, "TASK": 1.67, "r²SCAN": 1.53}, "against orthorhombic HfO₂": {"in the gap": ["HSE06", "HISS", "TASK", "r²SCAN"]}, "in_HSE06": {"both_charges_can_be_the_lowest": false, "mass_weighted_distortion_angstrom_root_u": 6.8, "note": "The two charges differ in their bonds, so the distortion and any relaxation energy include that rebonding, which may have a barrier.", "from the edges of orthorhombic HfO₂, eV": {"over_valence": 2.35, "under_conduction": 3.69}, "from the edges of amorphous SiO₂, eV": {"over_valence": 2.75, "under_conduction": 4.72}, "at the fixed atoms of charge −1": {"vertical_level_eV": 0.52, "relaxation_energy_eV": 1.83}, "eV in a cell of twice the area": 2.32}}, {"charges": "−1/−2", "eV": {"HSE06": 6.18, "HISS": 7.0, "TASK": 5.9, "r²SCAN": 5.33}, "against orthorhombic HfO₂": {"over the conduction edge": ["HSE06", "HISS", "TASK", "r²SCAN"]}, "in_HSE06": {"both_charges_can_be_the_lowest": true, "mass_weighted_distortion_angstrom_root_u": 7.0, "note": "The two charges differ in their bonds, so the distortion and any relaxation energy include that rebonding, which may have a barrier.", "from the edges of orthorhombic HfO₂, eV": {"over_valence": 6.18, "under_conduction": -0.15}, "from the edges of amorphous SiO₂, eV": {"over_valence": 6.58, "under_conduction": 0.89}, "at the fixed atoms of charge −2": {"vertical_level_eV": 4.34, "relaxation_energy_eV": 1.84}, "eV in a cell of twice the area": 6.28}}], "U = E(q+1) + E(q−1) − 2E(q), in eV, by q": {"0": {"HSE06": -2.87, "HISS": -3.03, "TASK": -3.28, "r²SCAN": -2.86}, "−1": {"HSE06": 3.83, "HISS": 4.08, "TASK": 4.24, "r²SCAN": 3.79}}, "charge_states": [{"charge": "+1", "formation_energy_eV": {"HSE06": -2.72, "HISS": -3.35, "r²SCAN": -1.89}, "in_HSE06": {"net_spin_moment_mu_B": 0, "atoms": [{"atom": "H262", "bonds_angstrom": {"O93": 0.966}, "iao_charge": 0.36}, {"atom": "Hf3", "bonds_angstrom": {"O136": 1.951, "O114": 1.969, "O129": 2.048, "O139": 2.052, "O216": 2.065, "O102": 2.373}, "iao_charge": 1.55, "iao_charge_in_the_clean_stack": 1.54}, {"atom": "O93", "bonds_angstrom": {"H262": 0.966, "Hf19": 2.206, "Hf8": 2.261, "Hf12": 2.361}, "bond_angles_degrees": [84.9, 96.1, 102.7, 109.1, 122.8, 129.7], "iao_charge": -0.73, "iao_charge_in_the_clean_stack": -0.79}, {"atom": "Hf10", "bonds_angstrom": {"O143": 2.037, "O203": 2.043, "O125": 2.122, "O150": 2.124, "O216": 2.23, "O109": 2.336, "O95": 2.367}, "iao_charge": 1.64, "iao_charge_in_the_clean_stack": 1.65}, {"atom": "O114", "bonds_angstrom": {"Hf3": 1.969, "Hf19": 1.996, "Hf14": 2.164}, "bond_angles_degrees": [109.2, 113.4, 134.1], "iao_charge": -0.73, "iao_charge_in_the_clean_stack": -0.74}], "new_bonds_angstrom": {"O93–H262": 0.97}, "broken_bonds_angstrom": {"Hf3–O93": 3.09, "Hf10–O114": 3.08}, "largest_move_of_a_host_atom_angstrom": {"within 5 Å": 0.35, "beyond": 0.08}, "included_correction_for_periodic_images_eV": 0.01, "near_atoms_angstrom": {"H262": [-0.06, -0.11, -0.01], "O93": [-0.4, 0.4, -0.76], "O74": [1.55, 0.25, 1.03], "O52": [-1.09, 0.91, 1.72], "Hf12": [1.42, 1.84, -0.34], "O64": [0.43, -2.0, 1.29], "O111": [1.94, 0.03, -1.59], "Hf19": [-2.41, 0.74, 0.07], "O87": [-2.26, -1.37, 0.46], "Hf17": [2.24, -1.52, 0.02], "O110": [0.76, -2.29, -1.29], "Hf28": [0.11, -0.46, 2.7], "Hf8": [0.21, -0.62, -2.69], "Hf13": [-1.14, -2.82, -0.41], "O122": [-1.49, -1.76, -2.24], "O86": [0.13, 3.17, 0.48], "O114": [-2.3, 2.25, -1.23], "O136": [-0.84, 0.84, -3.35], "O129": [0.84, 2.86, -2.09], "Hf3": [-1.1, 2.67, -2.73], "O109": [-3.71, 0.11, -1.58], "O102": [-1.55, 4.57, -1.38], "Hf14": [-3.27, 3.99, -0.38], "O216": [-2.86, 2.71, -3.81], "O125": [5.13, 0.39, -2.17], "O95": [-4.92, 2.77, -1.05], "Hf10": [-4.67, 1.61, -3.09], "O143": [-3.85, 0.26, -4.38], "O139": [-0.8, 4.39, -3.81], "O150": [4.89, 1.46, -4.36], "O203": [-5.41, 3.43, -3.66]}}, "change of HSE06's formation energy in a cell of twice the area, eV": 0.03, "higher_forms_without_the_electronic_search": {"HSE06": [{"eV_higher": 0.12, "net_spin_moment_mu_B": 0, "new_bonds_angstrom": {"O57–H262": 0.97}}], "r²SCAN": [{"eV_higher": 0.12, "net_spin_moment_mu_B": 0, "new_bonds_angstrom": {"O57–H262": 0.97}}, {"eV_higher": 0.2, "net_spin_moment_mu_B": 0, "new_bonds_angstrom": {"Hf23–H262": 2.27, "Hf27–H262": 2.43, "O86–H262": 0.98}}, {"eV_higher": 0.28, "net_spin_moment_mu_B": 0, "new_bonds_angstrom": {"Hf12–H262": 2.43, "O52–H262": 0.98}}, {"eV_higher": 0.7, "net_spin_moment_mu_B": 0, "new_bonds_angstrom": {"Hf27–H262": 2.15, "O69–H262": 1.05}}]}}, {"charge": "0", "formation_energy_eV": {"HSE06": 2.5, "HISS": 2.6, "r²SCAN": 2.5}, "in_HSE06": {"net_spin_moment_mu_B": 1, "atoms": [{"atom": "H262", "bonds_angstrom": {"O93": 0.968, "Hf12": 2.44}, "bond_angles_degrees": [78.8], "iao_charge": 0.35}, {"atom": "Hf12", "bonds_angstrom": {"O86": 2.066, "O129": 2.088, "O69": 2.152, "O74": 2.169, "O108": 2.176, "O111": 2.308, "H262": 2.44}, "iao_charge": 1.34, "iao_charge_in_the_clean_stack": 1.55}, {"atom": "Hf3", "bonds_angstrom": {"O136": 1.95, "O114": 1.97, "O129": 2.041, "O139": 2.052, "O216": 2.06, "O102": 2.394}, "iao_charge": 1.54, "iao_charge_in_the_clean_stack": 1.54}, {"atom": "O93", "bonds_angstrom": {"H262": 0.968, "Hf19": 2.187, "Hf8": 2.259}, "bond_angles_degrees": [98.2, 110.7, 130.3], "iao_charge": -0.74, "iao_charge_in_the_clean_stack": -0.79}], "new_bonds_angstrom": {"Hf12–H262": 2.44, "O93–H262": 0.97}, "broken_bonds_angstrom": {"Hf3–O93": 3.05}, "largest_move_of_a_host_atom_angstrom": {"within 5 Å": 0.33, "beyond": 0.27}, "hirshfeld_spins": {"Hf12": 0.33, "Hf7": 0.23, "Hf16": 0.08, "O108": 0.05}, "hyperfine_couplings_MHz": [{"atom": "Hf12", "isotope": "Hf-177", "isotropic": 35.5, "principal_values": [23.5, 26.5, 56.4]}, {"atom": "O108", "isotope": "O-17", "isotropic": -14.1, "principal_values": [-26.7, -8.0, -7.4]}, {"atom": "O99", "isotope": "O-17", "isotropic": -17.6, "principal_values": [-26.2, -13.3, -13.2]}, {"atom": "Hf7", "isotope": "Hf-177", "isotropic": -12.9, "principal_values": [-21.2, -18.8, 1.2]}], "localised_orbitals": [{"eV": 4.31, "spin": "up", "filling": 1.0, "share_on_the_near_atoms": 0.35, "largest_shares": {"Hf12": 0.27, "Hf7": 0.17, "O108": 0.09, "O99": 0.07}}], "included_correction_for_periodic_images_eV": 0.0, "near_atoms_angstrom": {"H262": [0.0, 0.0, 0.0], "O93": [-0.41, 0.41, -0.77], "O74": [1.54, 0.27, 1.04], "O52": [-1.09, 0.91, 1.73], "O64": [0.44, -2.0, 1.31], "Hf12": [1.47, 1.91, -0.38], "O111": [1.94, 0.0, -1.6], "Hf19": [-2.41, 0.73, 0.07], "Hf17": [2.23, -1.5, 0.02], "O87": [-2.27, -1.37, 0.47], "Hf28": [0.12, -0.44, 2.69], "O110": [0.75, -2.32, -1.25], "Hf8": [0.22, -0.65, -2.67], "Hf13": [-1.15, -2.83, -0.41], "O122": [-1.5, -1.78, -2.23], "O86": [0.1, 3.18, 0.49], "O114": [-2.34, 2.24, -1.25], "O136": [-0.86, 0.79, -3.35], "O129": [0.82, 2.82, -2.14], "O69": [2.79, 2.48, 1.23], "Hf3": [-1.12, 2.62, -2.74], "O108": [3.29, 2.16, -1.54], "O102": [-1.55, 4.55, -1.39], "O216": [-2.86, 2.69, -3.83], "O139": [-0.79, 4.34, -3.82]}}, "change of HSE06's formation energy in a cell of twice the area, eV": 0.03, "higher_forms_without_the_electronic_search": {"HSE06": [{"eV_higher": 0.25, "net_spin_moment_mu_B": 1, "new_bonds_angstrom": {"Hf7–H262": 2.23, "Hf12–H262": 2.21}}], "r²SCAN": [{"eV_higher": 0.13, "net_spin_moment_mu_B": 1, "new_bonds_angstrom": {"Hf7–H262": 2.24, "Hf12–H262": 2.19}}, {"eV_higher": 0.28, "net_spin_moment_mu_B": 1, "new_bonds_angstrom": {"Hf8–H262": 2.34, "Hf13–H262": 2.21}}, {"eV_higher": 0.31, "net_spin_moment_mu_B": 1, "new_bonds_angstrom": {"Hf28–H262": 2.13, "Hf32–H262": 2.3}}, {"eV_higher": 0.36, "net_spin_moment_mu_B": 1, "new_bonds_angstrom": {"Hf12–H262": 2.46, "O52–H262": 0.98}}, {"eV_higher": 0.51, "net_spin_moment_mu_B": 1, "new_bonds_angstrom": {"O57–H262": 0.98}}]}}, {"charge": "−1", "formation_energy_eV": {"HSE06": 4.85, "HISS": 5.52, "r²SCAN": 4.03}, "in_HSE06": {"net_spin_moment_mu_B": 0, "atoms": [{"atom": "H262", "bonds_angstrom": {"Hf12": 1.937, "Hf7": 2.019}, "bond_angles_degrees": [106.5], "iao_charge": -0.23}], "new_bonds_angstrom": {"Hf7–H262": 2.02, "Hf12–H262": 1.94}, "largest_move_of_a_host_atom_angstrom": {"within 5 Å": 0.37, "beyond": 0.1}, "localised_orbitals": [{"eV": 1.0, "spin": "both", "filling": 1.0, "share_on_the_near_atoms": 0.86, "largest_shares": {"H262": 0.39, "O108": 0.1, "O99": 0.09, "O129": 0.06}}], "included_correction_for_periodic_images_eV": 0.01, "near_atoms_angstrom": {"O93": [-0.46, 0.75, -1.01], "O74": [1.55, 0.27, 1.05], "O52": [-1.09, 0.94, 1.73], "Hf12": [1.37, 1.86, -0.39], "Hf19": [-2.3, 0.75, -0.01], "O64": [0.44, -2.01, 1.33], "O111": [1.93, -0.01, -1.58], "Hf17": [2.18, -1.48, 0.01], "O87": [-2.23, -1.33, 0.48], "Hf28": [0.11, -0.43, 2.64], "Hf8": [0.17, -0.56, -2.63], "O110": [0.73, -2.33, -1.24], "Hf13": [-1.16, -2.81, -0.41], "O122": [-1.51, -1.72, -2.2], "O86": [0.02, 3.17, 0.48], "O114": [-2.6, 2.24, -1.39], "H262": [2.12, 3.64, -0.53], "Hf7": [2.45, 3.98, -2.49]}}, "change of HSE06's formation energy in a cell of twice the area, eV": 0.0, "higher_forms_without_the_electronic_search": {"r²SCAN": [{"eV_higher": 0.41, "net_spin_moment_mu_B": 0, "new_bonds_angstrom": {"Hf8–H262": 1.99, "Hf13–H262": 1.97}}, {"eV_higher": 0.5, "net_spin_moment_mu_B": 0, "new_bonds_angstrom": {"Hf11–O54": 2.37, "Hf18–H262": 2.05, "Hf23–H262": 1.95}}, {"eV_higher": 0.62, "net_spin_moment_mu_B": 0, "new_bonds_angstrom": {"Hf14–H262": 2.46, "Hf19–H262": 1.94, "Hf23–H262": 1.95, "Hf27–O86": 2.65}}, {"eV_higher": 0.66, "net_spin_moment_mu_B": 0, "new_bonds_angstrom": {"Hf28–H262": 1.91, "Hf32–H262": 1.99, "Hf38–O57": 2.74}}, {"eV_higher": 2.96, "net_spin_moment_mu_B": 0, "new_bonds_angstrom": {"Hf12–H262": 2.44, "O93–H262": 0.97}, "broken_bonds_angstrom": {"Hf3–O93": 3.05}}, {"eV_higher": 3.4, "net_spin_moment_mu_B": 0, "new_bonds_angstrom": {"Hf23–H262": 2.3, "Hf27–H262": 2.44, "O86–H262": 0.98}}]}}, {"charge": "−2", "formation_energy_eV": {"HSE06": 11.02, "HISS": 12.52, "r²SCAN": 9.36}, "in_HSE06": {"net_spin_moment_mu_B": 1, "atoms": [{"atom": "H262", "bonds_angstrom": {"Hf28": 1.927, "Hf32": 2.002, "Hf23": 2.449}, "bond_angles_degrees": [103.9, 108.6, 109.0], "iao_charge": -0.23}, {"atom": "Hf12", "bonds_angstrom": {"O86": 2.07, "O129": 2.099, "O74": 2.145, "O108": 2.209, "O69": 2.226, "O93": 2.239, "O111": 2.282}, "iao_charge": 1.36, "iao_charge_in_the_clean_stack": 1.55}], "new_bonds_angstrom": {"Hf23–H262": 2.45, "Hf28–H262": 1.93, "Hf32–H262": 2.0, "Hf38–O57": 2.67}, "largest_move_of_a_host_atom_angstrom": {"within 5 Å": 0.63, "beyond": 0.28}, "hirshfeld_spins": {"Hf12": 0.29, "Hf7": 0.24, "Hf16": 0.09, "O108": 0.05}, "hyperfine_couplings_MHz": [{"atom": "O108", "isotope": "O-17", "isotropic": -13.1, "principal_values": [-25.0, -7.4, -6.8]}, {"atom": "O99", "isotope": "O-17", "isotropic": -16.8, "principal_values": [-25.0, -12.8, -12.6]}, {"atom": "Hf7", "isotope": "Hf-177", "isotropic": -13.3, "principal_values": [-21.9, -19.3, 1.2]}, {"atom": "Hf12", "isotope": "Hf-177", "isotropic": 1.2, "principal_values": [-9.7, -5.9, 19.3]}], "localised_orbitals": [{"eV": 1.18, "spin": "up", "filling": 1.0, "share_on_the_near_atoms": 0.86, "largest_shares": {"H262": 0.34, "O57": 0.19, "O66": 0.08, "O90": 0.06}}, {"eV": 1.18, "spin": "down", "filling": 1.0, "share_on_the_near_atoms": 0.86, "largest_shares": {"H262": 0.34, "O57": 0.19, "O66": 0.08, "O90": 0.06}}, {"eV": 4.68, "spin": "up", "filling": 1.0, "share_on_the_near_atoms": 0.35, "largest_shares": {"Hf12": 0.23, "Hf7": 0.19, "O108": 0.09, "O99": 0.06}}], "included_correction_for_periodic_images_eV": -0.06, "near_atoms_angstrom": {"O93": [-0.46, 0.76, -1.05], "O74": [1.6, 0.25, 1.01], "O52": [-1.15, 0.89, 1.69], "Hf12": [1.39, 1.85, -0.41], "O64": [0.45, -1.98, 1.3], "Hf19": [-2.31, 0.74, -0.02], "O111": [1.94, -0.01, -1.62], "Hf17": [2.2, -1.48, 0.0], "O87": [-2.25, -1.35, 0.43], "Hf28": [0.17, -0.37, 2.66], "Hf8": [0.17, -0.55, -2.66], "O110": [0.73, -2.33, -1.27], "Hf13": [-1.13, -2.81, -0.41], "O122": [-1.5, -1.71, -2.22], "O86": [0.1, 3.17, 0.53], "H262": [0.76, 1.46, 2.81], "O129": [0.83, 2.84, -2.17], "O114": [-2.6, 2.24, -1.41], "Hf23": [-1.1, 2.95, 2.25], "O69": [2.73, 2.52, 1.24], "O108": [3.26, 2.15, -1.53], "Hf32": [1.13, 1.85, 4.74]}}, "change of HSE06's formation energy in a cell of twice the area, eV": 0.1}], "agreement_of_the_functionals": {"formation_energies_of_one_sign": "4 of 4"}, "run_times": ["r²SCAN relaxation in our DFT code (261 atoms): 95 s on 16 vCPUs (AMD EPYC).", "search of the defect's forms with the learned potential PET-MAD, 2 runs (262 atoms): 400 to 451 s each on 16 vCPUs (AMD EPYC).", "r²SCAN single point with a search for lower states in our DFT code (261 atoms): 261 s on 16 vCPUs (AMD EPYC).", "r²SCAN rough single points on the proposed forms in our DFT code, 8 runs (262 atoms): 94 to 439 s each on 16 vCPUs (AMD EPYC, Intel Xeon, Intel Xeon 6975P-C).", "r²SCAN relaxation in our DFT code, 30 runs (261 to 262 atoms): 13 to 42 s each on one H100.", "relaxations with a learned potential, and not DFT, 8 runs (262 atoms): 9 to 17 s each on one shared H100.", "r²SCAN single point with a search for lower states in our DFT code, 5 runs (262 atoms): 18 to 19 s each on one H100.", "HSE06 relaxation in our DFT code (261 atoms): 481 s on 32 vCPUs (AMD EPYC).", "HSE06 single point with a search for lower states in our DFT code (261 atoms): 63 s on one H200.", "HSE06 relaxation in our DFT code, 10 runs (262 to 523 atoms): 20 to 145 s each on one H100.", "HSE06 single point with a search for lower states in our DFT code, 7 runs (262 atoms): 58 to 63 s each on one H100.", "HISS single point with a search for lower states in our DFT code, 4 runs (262 atoms): 73 to 78 s each on one H100.", "HISS single point with a search for lower states in our DFT code (261 atoms): 75 s on one H200.", "TASK single point with a search for lower states in our DFT code, 4 runs (262 atoms): 18 to 20 s each on one H100.", "TASK single point with a search for lower states in our DFT code (261 atoms): 414 s on 16 vCPUs (AMD EPYC).", "HSE06 relaxation in our DFT code (522 atoms): 42 s on one H200."]}